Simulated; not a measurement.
{"formula": "Y2Nb4Al3C3", "space_group": "C2/c", "property": "relaxed structure and formation energy", "method": {"name": "r²SCAN", "program": "dft", "known_error": "On alloys and other crystals with few anions or none in our tests, it missed measured formation enthalpies by 0.05 eV per atom and volumes by 1.5% on average. Its competing phases and elements may have used any of our builds. Put on one zero, their energies agreed within 0.13 meV per atom in nine of ten, but about one magnetic run in fifty ended in another state."}, "notes": ["A learned potential took the relaxation's first steps, and DFT finished it. No distortion of lower symmetry was looked for, except any that an order of spins or orbitals brings, so the crystal may be unstable against one.", "The hull is built from a list of measured and predicted phases of these elements, in the same method. Most of those were relaxed by a learned potential and then loosely by DFT, which in a few left the potential's cell as it was.", "In our tests the cohesive energies of 22 transition metals missed by 0.4 eV per atom on average, and a compound carries its elements' errors in proportion.", "The states at the Fermi level are averaged over about 0.1 eV.", "A label such as Nb1 counts that element's sites, in the structure's order.", "The formation energy is relative to hcp Y (ferromagnetic in r²SCAN, unlike the real metal; the moments lower that metal by about 40 meV per Y atom), bcc Nb, fcc Al and graphite.", "Our list of phases has no other structure of this formula, so none was compared."], "caution": "Some of these results are doubtful; see the notes after them.", "values": {"formation_energy_eV_per_atom": -0.647, "energy_above_hull_meV_per_atom": 0, "cohesive_energy_eV_per_atom": 6.28, "band_gap_eV": 0.0, "states_at_fermi_level_per_eV_per_atom": 0.48, "unenhanced_sommerfeld_coefficient_mJ_per_K2_per_mol_of_atoms": 1.14, "density_g_per_cm3": 5.69, "volume_Å3_per_atom": 16.2, "magnetic_order": "ferromagnetic", "kind_of_order_is_decided_in_this_method": false, "net_moment_μB_per_formula_unit": 0.69, "dimensions_of_bonding": 3, "is_polar": false, "nearest_neighbours_Å": {"Nb–C": 2.16, "Y–C": 2.5, "Al–Al": 2.81}, "neighbours": {"Y": "3 C (1 at 2.50 and 2 at 2.51 Å), 8 Nb at 3.21 to 3.35 Å and 6 Al at 3.34 to 3.51 Å", "Nb1 and Nb2": "3 C at 2.16 to 2.19 Å, 3 Al at 2.90 to 2.93 Å, 5 Nb at 2.96 to 3.32 Å and 4 Y at 3.21 to 3.35 Å", "Al1 and Al2": "4 Al at 2.81 to 2.83 Å, 4 Nb at 2.90 to 2.93 Å and 4 Y at 3.34 to 3.51 Å", "C1 and C2": "4 Nb at 2.16 to 2.19 Å and 2 Y at 2.50 to 2.51 Å [CNb₄Y₂ octahedron, angles 85 to 99°]"}, "shortest_distances_of_other_pairs_Å": {"Y–Y": 3.7}, "lowest_mixture_of_other_formulas": [{"formula": "Nb6C5", "space_group": "C2/m", "share_of_atoms": 0.367, "formation_energy_eV_per_atom": -0.699, "structure_is_from": "the Materials Project"}, {"formula": "YAl2", "space_group": "Fd-3m", "share_of_atoms": 0.35, "formation_energy_eV_per_atom": -0.581, "structure_is_from": "the Materials Project"}, {"formula": "Nb2C", "space_group": "Pnma", "share_of_atoms": 0.2, "formation_energy_eV_per_atom": -0.591, "structure_is_from": "the Materials Project"}, {"formula": "Y3AlC", "space_group": "Pm-3m", "share_of_atoms": 0.083, "formation_energy_eV_per_atom": -0.534, "structure_is_from": "the Materials Project"}], "energy_above_that_mixture_meV_per_atom": -25}, "structure": {"cell": {"a": 9.773, "b": 5.631, "c": 14.52, "beta": 103.37}, "sites": [["Y", "8f", 0.041, 0.0803, 0.8857], ["Nb", "8f", 0.1106, 0.4051, 0.079], ["Nb", "8f", 0.2289, 0.4217, 0.421], ["Al", "4e", 0, 0.4239, 0.25], ["Al", "8f", 0.247, 0.1604, 0.2518], ["C", "4c", 0.25, 0.25, 0], ["C", "8f", 0.0869, 0.2613, 0.4999]], "relaxed_in": "r²SCAN", "before_relaxation": {"source": "a calculated one from the Open Quantum Materials Database", "space_group": "C2/c", "cell": {"a": 9.796, "b": 5.647, "c": 14.553, "beta": 103.34}, "sites": [["Y", "8f", 0.0416, 0.0806, 0.8863], ["Nb", "8f", 0.1107, 0.4052, 0.0798], ["Nb", "8f", 0.2285, 0.4218, 0.4202], ["Al", "4e", 0, 0.4245, 0.25], ["Al", "8f", 0.2464, 0.1596, 0.2521], ["C", "4c", 0.25, 0.25, 0], ["C", "8f", 0.0867, 0.2602, 0.5]]}}, "notes_on_the_results": {"notes": ["Through its 3 C, Y shares edges with 1 Y and 2 Nb, and corners with 1 Y (Y–C–Y 180°) and 8 Nb. Through its 3 C, each Nb shares edges with 1 Y and 2 Nb, and corners with 4 Y and 5 Nb (Nb–C–Nb 93 to 180°). That count leaves out Al.", "The relaxed crystal is itself among the listed phases, one from OQMD.", "The magnetic order is undecided, since the lowest states are too close to rank with confidence. DFT often gives a metal weak moments that the real one lacks, so this one's may not be real."]}, "run_times": {"relaxation_and_ground_state": ["The learned potential PET-MAD, first guess at the structure, which DFT may not use (24 atoms): 15 s on 4 vCPUs (AMD EPYC).", "r²SCAN single point (24 atoms, 24 k-points, spin-polarised): 30 s on 4 vCPUs (AMD EPYC).", "r²SCAN single point, 12 runs: from 9 s (24 atoms, 100 k-points, light settings) to 44 s (48 atoms, 50 k-points, spin-polarised, light settings) on 16 vCPUs (AMD EPYC), summing to 5.0 min.", "r²SCAN relaxation, 2 runs (24 atoms): 20 s (120 k-points, 5 steps) and 49 s (96 k-points, spin-polarised, 6 steps) on 16 vCPUs (AMD EPYC).", "r²SCAN single point with band energies (24 atoms, 243 k-points, bands at 164 k-points, spin-polarised): 73 s on 16 vCPUs (AMD EPYC).", "Together these used 2.0 vCPU-hours."]}}